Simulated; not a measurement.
{"series": "Ions by the loss of H from GaHₙ(NMe3), in the gas", "what_changes": "the number of H ligands, n", "about": "These values are gathered from the members' own records, and the series may have further members that aren't given here. A pair of members is compared in the methods that have both. The methods disagree on it if two put it in opposite orders, each by more than any stated margin, and it's otherwise too close to tell if one is within that margin. Signs are counted likewise. A percentage is null where the mean size is within the margin. Agreement between methods doesn't show that they're right.", "quantities": [{"quantity": "the threshold at 0 K of dissociative attachment, with the electron on what is lost, in eV", "methods_and_checks": ["A threshold is the least energy that an electron has to bring for the parts at rest, with no barrier or resonance calculated, and a negative one means that the step gives out energy. Single points in PySCF, in a triple-zeta basis with diffuse functions (quadruple zeta for CCSD(T)), on ωB97X-D3(BJ) structures, with a shared spin–orbit shift and, unless the value is vertical, zero-point energy. A member may never have been made. Each ion has the lowest form that any start reached. Other isomers weren't searched for, and may lie lower. Thresholds of attachment aren't checked against measurements."], "members": [{"member": "e⁻ + GaH(NMe3) → Ga(NMe3) + H⁻", "ωB97M-V": 2.16, "PBE0-D3(BJ)": 2.16, "r²SCAN-D4": 2.14, "B2GP-PLYP-D3(BJ)": 2.3, "CCSD(T)": 2.19}, {"member": "e⁻ + GaH2(NMe3) → GaH(NMe3) + H⁻", "ωB97M-V": 1.18, "PBE0-D3(BJ)": 1.39, "r²SCAN-D4": 1.48, "B2GP-PLYP-D3(BJ)": 1.45, "CCSD(T)": 1.3}, {"member": "e⁻ + GaH3(NMe3) → GaH2(NMe3) + H⁻", "ωB97M-V": 2.81, "PBE0-D3(BJ)": 2.84, "r²SCAN-D4": 2.77, "B2GP-PLYP-D3(BJ)": 3.0, "CCSD(T)": 2.87}], "agreement": {"margin": 0.05, "all methods": {"on_each_member's_sign": {"agree": 3, "disagree": 0}, "on_each_pair's_order": {"agree": 3, "disagree": 0}}, "PBE0-D3(BJ) against ωB97M-V": {"on_each_member's_sign": {"agree": 3, "disagree": 0}, "on_each_pair's_order": {"agree": 3, "disagree": 0}, "mean_difference": 0.08, "mean_absolute_difference_as_percent_of_the_mean_size": 3.9, "mean_absolute_difference_in_changes_between_members_as_percent_of_their_mean_size": 12.9}, "r²SCAN-D4 against ωB97M-V": {"on_each_member's_sign": {"agree": 3, "disagree": 0}, "on_each_pair's_order": {"agree": 3, "disagree": 0}, "mean_difference": 0.08, "mean_absolute_difference_as_percent_of_the_mean_size": 5.9, "mean_absolute_difference_in_changes_between_members_as_percent_of_their_mean_size": 20.9}, "B2GP-PLYP-D3(BJ) against ωB97M-V": {"on_each_member's_sign": {"agree": 3, "disagree": 0}, "on_each_pair's_order": {"agree": 3, "disagree": 0}, "mean_difference": 0.2, "mean_absolute_difference_as_percent_of_the_mean_size": 9.8, "mean_absolute_difference_in_changes_between_members_as_percent_of_their_mean_size": 8.0}, "CCSD(T) against ωB97M-V": {"on_each_member's_sign": {"agree": 3, "disagree": 0}, "on_each_pair's_order": {"agree": 3, "disagree": 0}, "mean_difference": 0.07, "mean_absolute_difference_as_percent_of_the_mean_size": 3.4, "mean_absolute_difference_in_changes_between_members_as_percent_of_their_mean_size": 5.5}}}, {"quantity": "the threshold at 0 K of dissociative ionisation, in eV", "methods_and_checks": ["A threshold is the least energy that an electron has to bring for the parts at rest, with no barrier or resonance calculated, and a negative one means that the step gives out energy. Single points in PySCF, in a triple-zeta basis with diffuse functions (quadruple zeta for CCSD(T)), on ωB97X-D3(BJ) structures, with a shared spin–orbit shift and, unless the value is vertical, zero-point energy. A member may never have been made. Each ion has the lowest form that any start reached. Other isomers weren't searched for, and may lie lower. The check that follows covers only the members that are marked as within it. On 16 measured thresholds of dissociative ionisation (of halomethanes, three hydrides and three carbonyls), ωB97M-V is off by a mean of 0.25 eV (2.1%), which passes the limit of 3% that was set beforehand, as do its trends."], "members": [{"member": "e⁻ + GaH(NMe3) → Ga(NMe3)⁺ + H + 2 e⁻", "ωB97M-V": 7.59, "PBE0-D3(BJ)": 7.5, "r²SCAN-D4": 7.67, "B2GP-PLYP-D3(BJ)": 7.45, "CCSD(T)": 7.61}, {"member": "e⁻ + GaH2(NMe3) → GaH(NMe3)⁺ + H + 2 e⁻", "ωB97M-V": 8.65, "PBE0-D3(BJ)": 8.56, "r²SCAN-D4": 8.7, "B2GP-PLYP-D3(BJ)": 8.53, "CCSD(T)": 8.72}, {"member": "e⁻ + GaH3(NMe3) → GaH2(NMe3)⁺ + H + 2 e⁻", "ωB97M-V": 8.85, "PBE0-D3(BJ)": 8.75, "r²SCAN-D4": 8.89, "B2GP-PLYP-D3(BJ)": 8.74, "CCSD(T)": 8.89}], "agreement": {"margin": 0.05, "all methods": {"on_each_member's_sign": {"agree": 3, "disagree": 0}, "on_each_pair's_order": {"agree": 3, "disagree": 0}}, "PBE0-D3(BJ) against ωB97M-V": {"on_each_member's_sign": {"agree": 3, "disagree": 0}, "on_each_pair's_order": {"agree": 3, "disagree": 0}, "mean_difference": -0.0933, "mean_absolute_difference_as_percent_of_the_mean_size": 1.1, "mean_absolute_difference_in_changes_between_members_as_percent_of_their_mean_size": 0.8}, "r²SCAN-D4 against ωB97M-V": {"on_each_member's_sign": {"agree": 3, "disagree": 0}, "on_each_pair's_order": {"agree": 3, "disagree": 0}, "mean_difference": 0.0567, "mean_absolute_difference_as_percent_of_the_mean_size": 0.7, "mean_absolute_difference_in_changes_between_members_as_percent_of_their_mean_size": 3.2}, "B2GP-PLYP-D3(BJ) against ωB97M-V": {"on_each_member's_sign": {"agree": 3, "disagree": 0}, "on_each_pair's_order": {"agree": 3, "disagree": 0}, "mean_difference": -0.123, "mean_absolute_difference_as_percent_of_the_mean_size": 1.5, "mean_absolute_difference_in_changes_between_members_as_percent_of_their_mean_size": 2.4}, "CCSD(T) against ωB97M-V": {"on_each_member's_sign": {"agree": 3, "disagree": 0}, "on_each_pair's_order": {"agree": 3, "disagree": 0}, "mean_difference": 0.0433, "mean_absolute_difference_as_percent_of_the_mean_size": 0.5, "mean_absolute_difference_in_changes_between_members_as_percent_of_their_mean_size": 4.0}}}]}